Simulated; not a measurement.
{"formula": "In2ThSnTe4", "space_group": "P2/m", "property": "Mössbauer parameters", "of": {"nucleus": "119Sn"}, "method": {"name": "r²SCAN+rVV10", "program": "dft", "known_error": "In our tests its isomer shifts missed 27 measured ones by 0.12 mm/s on average, and its splittings were typically a quarter off, and too large for tin(II)."}, "notes": ["The parameters are for atoms at rest. Velocities are for the γ ray of 23.87 keV. The splitting has the sign of eQVzz, for the excited level's tabulated quadrupole moment Q of −132 mb (Stone, IAEA, INDC(NDS)-0833, 2021).", "The isomer shift is against CaSnO₃ or SnO₂, from the density at the nucleus by a straight line that is fitted to the measured shifts of 27 sites. How well it ranks similar crystals hasn't been tested.", "Spin–orbit coupling is left out, which can move the gradients at and beside In, Th, Sn and Te. In our tests it moved some heavy elements' by next to nothing, and Bi's in Bi₂Se₃ by over half."], "caution": "The crystal's structure or ground state is in some doubt; see the notes after the results.", "values": {"sites": {"Sn": {"isomer_shift_mm_per_s": 3.64, "quadrupole_splitting_mm_per_s": -0.36, "Vzz_1e21_V_per_m2": 4.36, "asymmetry": 0.17, "Vzz_axis": "at 19° to its shortest bond (to Te)"}}}, "structure": {"cell": {"a": 7.862, "b": 4.513, "c": 8.245, "beta": 107.96}, "sites": [["In", "1a", 0, 0, 0], ["In", "1e", 0.5, 0.5, 0], ["Th", "1f", 0, 0.5, 0.5], ["Sn", "1g", 0.5, 0, 0.5], ["Te", "2m", 0.2379, 0, 0.7283], ["Te", "2n", 0.2496, 0.5, 0.2717]], "relaxed_in": "r²SCAN+rVV10", "starting_structure": "a calculated one from the Alexandria database"}, "ground_state": {"method": "r²SCAN+rVV10", "program": "dft", "energy_above_hull_meV_per_atom": 94, "magnetic_order": "none"}, "notes_on_the_results": {"notes": ["By Löwdin's projections, Sn's valence shell holds 1.91 s and 1.89 p electrons, of which the p orbital along the axis of Vzz holds 0.60 electrons, and the two across it 0.64 each on average. These counts move charge from anions to cations, so they compare only between sites with like neighbours, and to about 0.03 electron. In our tests an imbalance of under 0.2 electron followed the gradient poorly. In a few test crystals an s electron was worth about +3.6 mm/s of shift, and a p electron −0.4.", "The remaining notes are on the crystal's structure and ground state.", "In r²SCAN+rVV10, a gap as narrow as this crystal's is often half the real one, or less."]}, "run_times": {"this_property": ["r²SCAN+rVV10 single point with electric field gradients (8 atoms, 140 k-points): 26 s on 4 vCPUs (Intel Xeon).", "r²SCAN+rVV10 single point (8 atoms, 140 k-points): 69 s on 4 vCPUs (Intel Xeon).", "Together these used 6.3 vCPU-minutes."]}}